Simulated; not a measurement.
{"formula": "SrCaMgAsP", "space_group": "Cmc2_1", "property": "effective masses", "method": {"name": "r²SCAN+rVV10 without spin–orbit coupling or phonons, as the bare bands' conductivity masses, averaged over each edge's carriers at 300 K", "program": "The DFT code and BoltzTraP2 26.3.1", "known_error": "In our tests against HSE06 with spin–orbit coupling, r²SCAN's mean masses were 8% off for the electrons of 12 semiconductors and 13% off for the holes of nine, which were mostly too light."}, "notes": ["A carrier's mass is the harmonic mean over directions.", "The distance to the next band is the least at one k-point, among the states within 0.1 eV of the edge.", "Coordinates of k are in the reciprocal axes of the conventional cell.", "The remaining notes are on the crystal's structure and ground state.", "The gap in r²SCAN+rVV10 is typically 20 to 30% too narrow, by our tests."], "values": {"electron_mass_mₑ": 0.37, "electron_masses_by_direction_mₑ": {"along a": 0.17, "along c": 0.8, "along b": 0.96}, "electron_density_of_states_mass_mₑ": 0.5, "effective_density_of_conduction_states_at_300_K_per_cm3": 8.8e+18, "conduction_bottom_at": "zone-boundary point k = (0, 1, 0)", "distance_to_the_next_conduction_band_eV": 1.08, "hole_mass_mₑ": 0.64, "hole_masses_by_direction_mₑ": {"along c": 0.3, "along a": 1.3, "along b": 1.7}, "hole_density_of_states_mass_mₑ": 0.96, "effective_density_of_valence_states_at_300_K_per_cm3": 2.4e+19, "valence_top_at": "Γ", "distance_to_the_next_valence_band_eV": 0.04}, "structure": {"cell": {"a": 4.305, "b": 16.632, "c": 7.163}, "sites": [["Sr", "4a", 0, 0.2038, 0], ["Ca", "4a", 0, 0.0328, 0.3295], ["Mg", "4a", 0, 0.4041, 0.1667], ["As", "4a", 0, 0.4405, 0.5368], ["P", "4a", 0, 0.168, 0.5753]], "relaxed_in": "r²SCAN+rVV10", "starting_structure": "a calculated one from the Open Quantum Materials Database"}, "ground_state": {"method": "r²SCAN+rVV10", "program": "dft", "energy_above_hull_meV_per_atom": 1, "magnetic_order": "none"}, "run_times": {"this_property": ["r²SCAN+rVV10 single point with band energies, 2 runs (10 atoms, 48 k-points): 17 s (bands at 1 k-point) and 28 s (bands at 51 k-points) on 4 vCPUs (AMD EPYC).", "r²SCAN+rVV10 single point with band energies, 5 runs (10 atoms, 48 k-points): from 13 s (bands at 172 k-points) to 21 s (bands at 320 k-points) on 16 vCPUs (AMD EPYC), summing to 83 s.", "BoltzTraP2, band interpolation and Boltzmann transport (10 atoms, 5 bands, 689 irreducible k-points): 26 s on 4 vCPUs (AMD EPYC).", "Together these used 27 vCPU-minutes."]}}